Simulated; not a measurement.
{"series": "A film of a polar (Pca2₁) fluorite-type crystal (001), 4 cation planes thick, at the polar bulk's lattice, between Ti-ended TiN(111) electrodes", "what_changes": "the film", "about": "These values are gathered from the members' own records, and the series may have further members that aren't given here. A pair of members is compared in the methods that have both. The methods disagree on it if two put it in opposite orders, each by more than any stated margin, and it's otherwise too close to tell if one is within that margin. Signs are counted likewise. A percentage is null where the mean size is within the margin. Agreement between methods doesn't show that they're right.", "quantities": [{"quantity": "the upward polarisation in the film's middle, as a share of the bulk's at the same strain, after relaxing from the upward state", "methods_and_checks": ["Each is a shorted, periodic stack at 0 K, relaxed in r²SCAN+rVV10 in VASP from one domain, with interfaces that the learned potential PET-MAD proposed. The other methods are single points on that structure. The electrodes are strained onto the film, by amounts and in cells that can differ between members. An alloy is one ordered arrangement. A stack with an electrode of pure Fe, Co or Ni has collinear spin, and any other has no spin, even if it's magnetic. The barriers' changes on switching also miss our mark. Eight are a mean of 0.7 eV (130%) from measured ones, which is worse than guessing no change. SrRuO₃'s screening length on BaTiO₃ is 2.1 and 3.4 times two measured ones. An electrode twice as thick moved two stacks' changes by 0.05 eV (14 and 10%). Faces of nearly the same energy can have very different barriers, and the search can miss a lower one. Between HfO₂, Hf₀.₅Zr₀.₅O₂ and ZrO₂ on one electrode, beyond the usual shift between those films, 30% of the barriers differed by over 0.25 eV (14% of their mean), and the worst by 2.5 eV, which can reverse the change on switching. So such a difference may come from the face that was found, and not from the film or electrode."], "members": [{"member": "HfO₂", "note": "Its cell has 79 Å², with an electrode strained by up to 1%. It has doubts on its thinness.", "r²SCAN+rVV10": 1.02}, {"member": "Hf₀.₅Zr₀.₅O₂", "note": "Its cell has 79 Å², with an electrode strained by up to 1%. Polarised upwards: Some of its layers became distorted. Its middle is no longer one crystal: its layers differ, or its cells side by side do, as in domains. So no barrier or polarisation is given. The film is reconstructed at both faces, which can move a barrier by several tenths of an eV. It has doubts on its thinness."}, {"member": "ZrO₂", "note": "Its cell has 80 Å², with an electrode strained by up to 2%. Polarised upwards: Its middle distorted out of its phase, and lies 0.25 Å (rms) from the nearest, the tetragonal one. The film is reconstructed at both faces, which can move a barrier by several tenths of an eV. It has doubts on its thinness.", "r²SCAN+rVV10": 0.47}]}]}